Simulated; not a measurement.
{"material": "amorphous Hf₅₅Lu₄₀Si₅ oxynitride with 50% N", "nominal_atomic_percent": {"Hf": 22.54, "Lu": 16.39, "N": 29.51, "O": 29.51, "Si": 2.05}, "how_its_cells_were_made": "The learned potential PET-MAD-S 1.6 cooled 6 melts of about 100 atoms (starting temperature 4500 K) at 98 to 300 K/ps, with its pressure corrected to DFT's, to 45% of their starting temperature, and then to 300 K in a few ps. VASP, in r²SCAN+rVV10 without spin, then relaxed each glass's atoms and volume at 0 K. Springs kept the hot anions from pairing. So fast a quench leaves more disorder than a real glass has, and the composition may really crystallise or unmix.", "cell": "Number 4 of 6. One cell's values scatter about the glass's.", "atoms_in_the_cell": {"Hf": 22, "Lu": 17, "N": 29, "O": 30, "Si": 2}, "structure": {"method": "A learned potential's quench, last relaxed in r²SCAN+rVV10 by our DFT code.", "cubic_cell_side_angstrom": 11.105, "positions_angstrom": {"Hf": [[9.13, 5.06, 9.64], [4.44, 3.12, 3.08], [10.84, 6.18, 3.5], [5.65, 5.0, 0.34], [10.96, 0.68, 7.24], [2.88, 0.15, 5.64], [1.01, 0.05, 1.19], [5.01, 2.64, 9.06], [9.25, 1.86, 4.14], [1.46, 4.11, 8.63], [8.27, 2.08, 9.5], [0.07, 10.42, 4.34], [5.78, 8.43, 2.01], [2.77, 8.7, 2.89], [8.74, 10.54, 1.45], [8.54, 6.83, 1.23], [8.22, 8.25, 4.09], [9.17, 10.06, 9.49], [6.95, 7.24, 9.18], [10.45, 3.89, 1.13], [5.99, 10.73, 9.83], [2.74, 2.64, 0.23]], "Lu": [[7.09, 2.66, 6.4], [2.83, 0.34, 8.85], [2.78, 5.63, 2.3], [4.24, 5.8, 8.1], [1.28, 3.0, 3.84], [4.1, 0.07, 1.47], [7.45, 4.91, 3.74], [6.17, 10.87, 4.14], [5.3, 8.91, 7.01], [9.75, 4.86, 6.4], [9.62, 8.07, 7.06], [3.67, 8.23, 10.75], [1.55, 8.4, 7.9], [0.13, 8.07, 10.9], [3.85, 3.36, 6.06], [2.08, 6.2, 5.57], [6.89, 2.15, 1.12]], "N": [[7.87, 0.79, 5.35], [4.34, 1.16, 10.51], [10.56, 8.62, 8.98], [7.46, 9.67, 2.76], [7.5, 5.98, 10.78], [9.66, 9.41, 5.15], [2.24, 9.57, 1.07], [8.61, 3.53, 5.07], [7.13, 9.17, 5.66], [6.26, 3.41, 10.43], [7.07, 9.26, 8.9], [7.67, 0.37, 10.89], [4.07, 7.29, 1.63], [3.9, 4.04, 1.26], [1.58, 7.11, 3.55], [0.96, 2.22, 8.16], [7.1, 6.91, 2.78], [3.16, 4.45, 4.08], [2.57, 4.76, 7.1], [1.52, 10.58, 7.19], [8.96, 3.37, 10.91], [0.76, 3.32, 10.71], [9.18, 10.49, 7.46], [2.42, 1.56, 1.96], [1.48, 0.82, 10.48], [2.03, 10.11, 4.2], [11.03, 1.22, 5.19], [10.02, 1.05, 9.29], [4.63, 9.62, 3.1]], "O": [[5.93, 6.92, 7.53], [3.37, 3.86, 9.57], [8.46, 3.54, 8.04], [4.99, 6.55, 10.02], [10.47, 10.21, 0.2], [4.17, 9.7, 8.91], [0.28, 4.78, 4.97], [9.1, 6.45, 5.01], [1.93, 7.5, 9.84], [10.61, 2.61, 2.64], [6.53, 1.32, 8.45], [8.54, 6.45, 8.14], [5.4, 3.95, 7.49], [10.24, 6.04, 0.04], [4.68, 10.58, 5.8], [3.07, 1.88, 4.66], [9.22, 5.12, 2.4], [8.54, 8.63, 0.25], [0.79, 4.89, 2.22], [9.89, 7.78, 2.6], [6.34, 4.01, 2.14], [8.28, 1.28, 2.42], [3.35, 7.54, 6.89], [0.41, 7.26, 6.54], [10.78, 4.99, 8.39], [10.51, 10.95, 2.59], [5.44, 1.3, 2.57], [5.35, 9.6, 0.34], [5.73, 3.34, 4.77], [3.78, 1.63, 7.45]], "Si": [[8.37, 10.36, 5.98], [0.35, 1.86, 9.77]]}}, "density": {"method": "The volume that VASP's r²SCAN+rVV10 gave after the learned potential's quench.", "known_error": "It was 4% from the measured density (root mean square) in 45 oxide glasses and dense films.", "g_per_cm3": 9.51}, "thermal_conductivity": {"method": "Calculated by the harmonic theory of Allen and Feldman, in r²SCAN+rVV10 without spin, by our plane-wave PAW DFT code. That relaxed the cell's atoms again at its volume, to 0.003 eV/Å, and found its force constants by perturbation theory, at 500 eV and Γ. They were interpolated to 4×4×4 wavevectors, with the long-ranged forces of the Born charges. A mode's diffusivity sums its couplings to the others by the heat flux, and we gave that sum's delta function a Gaussian's standard deviation of 1.1 meV, which is four spacings of the lower half of the modes. The modes have Bose–Einstein statistics, and the structure is frozen at every temperature. Anharmonicity, the long free paths of sound waves, any electrons' heat and a film's interfaces are left out.", "known_error": "It usually reads low, and it failed its check on films. For about 55 bulk oxide glasses at room temperature, it gave a median 0.8 of the measured value, and 0.65 to 1.1 for eight in ten. About a quarter of those were measured as diffusivities, which we multiplied by our own heat capacities. For 19 oxide and nitride films the median was 0.8 too, but that range was 0.5 to 1.6, and it predicted the changes between one laboratory's films no better than assuming none. In–Zn and In–Ga–Zn oxides read 0.45 to 0.75, and no oxide of Hf or Zr could be checked. Other temperatures are nearly unchecked, and the cold values can be much lower still, as Si₃N₄'s was at 100 K.", "at_300_k_w_per_m_k": 0.709, "along_x_y_and_z_at_300_k_w_per_m_k": [0.751, 0.652, 0.723], "by_temperature_w_per_m_k": {"100 K": 0.38, "150 K": 0.501, "200 K": 0.594, "250 K": 0.661, "300 K": 0.709, "400 K": 0.769, "500 K": 0.802, "600 K": 0.822}}, "dielectric_response": {"method": "Perturbation theory in r²SCAN+rVV10 by our DFT code, on a shifted 2×2×2 mesh, with the ions' part from the harmonic modes at Γ. One soft mode can dominate that part in a cell.", "known_error": "These weren't themselves checked against measurements. In 356 oxide cells both constants were a median 2% above those of a method in VASP, whose static constant erred by about 25% against measured oxides. That one was 1.6 to 1.8 times too high for five of nine films with much La or Zr, and only 0.4 to 0.6 of the four highest measured constants, those of Nb₂O₅, SrTa₂O₆, LaLuO₃ and a bismuth borate.", "electronic_dielectric_constant": 5.42, "static_dielectric_constant": 22.0, "mean_born_charges_e": {"Hf": 4.65, "Lu": 3.66, "N": -3.16, "O": -2.63, "Si": 2.98}}, "notes_on_the_results": {"remarks": ["1 of the 6 melts showed Bragg peaks at first, and ended amorphous only when cooled again, faster."]}, "run_times": ["r²SCAN+rVV10 relaxation, perturbation theory with a field and Allen–Feldman sums in our DFT code (100 atoms): 1,064 s on 16 vCPUs (AMD EPYC)."]}